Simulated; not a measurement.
{"formula": "Cd4ZnSe5", "space_group": "R3m", "property": "second-order optical susceptibility", "method": {"name": "r²SCAN perturbation theory to third order, for the electrons at low frequency with the ions held, on the structure from r²SCAN+rVV10", "program": "The DFT code, with our own scripts for the figures over directions", "known_error": "In our tests on CdTe, ZnGeP₂, GaAs and ZnO, whose gaps in r²SCAN are under 1.5 eV, the largest entries were 1.2, 1.2, 1.35 and 3.2 times those measured with infrared light (ZnO's by Zu et al., arXiv:2304.14532), and a smaller entry was far rougher."}, "notes": ["The response has local fields but no excitons, and keeps r²SCAN's own gap, which is about 1.1 eV on its k-mesh, though a mesh can miss the band edges.", "d is half of χ⁽²⁾, in Voigt's notation with x along a and z along c. Symmetry, and Kleinman's at low frequency, gives the entries that aren't listed, and all change sign in the inverted crystal.", "A powder's d is Kurtz and Perry's root mean square over orientations, which ignores phase matching. The largest d is a size, without its sign."], "caution": "The crystal's structure or ground state is in some doubt; see the notes after the results.", "structure": {"cell": {"a": 4.24, "c": 52.336}, "sites": [["Cd", "3a", 0, 0, 0], ["Cd", "3a", 0, 0, 0.1965], ["Cd", "3a", 0, 0, 0.4018], ["Cd", "3a", 0, 0, 0.5983], ["Zn", "3a", 0, 0, 0.7986], ["Se", "3a", 0, 0, 0.0503], ["Se", "3a", 0, 0, 0.2468], ["Se", "3a", 0, 0, 0.4523], ["Se", "3a", 0, 0, 0.6485], ["Se", "3a", 0, 0, 0.8452]], "relaxed_in": "r²SCAN+rVV10", "starting_structure": "a calculated one from the Alexandria database"}, "values": {"powder_d_pm_per_V": 26.2, "largest_d_with_pump_and_harmonic_polarised_alike_pm_per_V": 43.4, "light_polarised_for_that_d": "along c", "d_pm_per_V": {"d33": 43.4, "d22": -24.3, "d31": -15.5}, "refractive_indices_for_light_polarised": {"across c": 2.557, "along c": 2.565}, "miller_ratio_pm_per_V": 0.153}, "ground_state": {"method": "r²SCAN+rVV10", "program": "dft", "energy_above_hull_meV_per_atom": 18, "magnetic_order": "none"}, "notes_on_the_results": {"notes": ["Miller's ratio is the powder's d over the cube of the mean linear susceptibility. The run bounds its own numerical error at 0.01 pm/V in an entry of d.", "The remaining notes are on the crystal's structure and ground state.", "At its size, the gap in r²SCAN+rVV10 is typically 20 to 40% too narrow, by our tests, and can be under half the real one."]}, "run_times": {"this_property": ["r²SCAN DFPT Raman tensors and χ⁽²⁾ with their ground state (10 atoms, 49 k-points, 784-point k-mesh for the density and further k-points of its own for the field's response): 38 min on 16 vCPUs (Intel Xeon)."]}}